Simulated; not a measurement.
{"formula": "GeTe", "space_group": "Fm-3m", "property": "the electronic and static permittivities, Born charges and optical vibrations at Γ", "method": {"name": "the dielectric response, starting from the crystal as relaxed in r²SCAN+D3", "program": "our DFT code", "as_run": ["Our DFT code calculated the response to a field and the vibrations at Γ by perturbation theory in r²SCAN+D3, for the relaxed crystal."], "in_general": "Perturbation theory gives the electronic permittivity and, except in most magnets, the Born charges. Where it can't take the ground state's functional, another stands in. Harmonic vibrations give the ions' part. Against measurements, r²SCAN's electronic permittivity was typically 5% off (HSE06's 2%), at worst 31% high or 66% low, and the top frequency 3%. Across 120 crystals, r²SCAN's static permittivity was typically 4% off below 20, and 21% above. Our DFT code gives the electrons' response and force constants. A repeat uses VASP. Our own scripts take slopes where runs give only forces or Berry phases, impose symmetry and sum rules, find the modes, and apply Gonze and Lee's formulas.", "caveats": ["In our tests r²SCAN's ε∞ was 7% above measurement in GaAs, but 29% in Cu₂O, whose band edge has d states.", "At room temperature the crystal is rhombohedral, so a measurement may be of that form and not of this one."]}, "notes": ["Our DFT code calculated the response to a field and the vibrations at Γ by perturbation theory in r²SCAN+D3, for the relaxed crystal."], "caution": "Some of these results are doubtful; see the notes after them.", "values": {"electronic_permittivity": null, "static_permittivity": null, "refractive_index": null, "birefringence": null, "lowest_optical_vibration_at_Γ_in_cm⁻¹": null, "highest_vibration_at_Γ_without_the_longitudinal_shift_in_cm⁻¹": null, "highest_vibration_at_Γ_with_the_longitudinal_shift_in_cm⁻¹": null}, "structure": {"cell": {"a": 5.938}, "sites": [["Ge", "4a", 0, 0, 0], ["Te", "4b", 0.5, 0.5, 0.5]], "relaxed_in": "r²SCAN+D3", "starting_structure": "a calculated one from the Materials Project"}, "notes_on_the_results": {"notes": ["This tool's values are printed only as calculated, and are too unsure to count as results. In r²SCAN+D3 the least direct gap is only 0.11 eV, which is under the limit that we set for relying on the response to a field.", "Electronic permittivity ε∞, with the ions held: 103.18. Well below the gap and above the vibrations, the mean gives a refractive index of 10.158. In r²SCAN+D3, whose gaps are usually too narrow, the least direct gap is only 0.11 eV, so the index and the figures that follow from it may be too large. In our tests r²SCAN's ε∞ was 7% above measurement in GaAs, but 29% in Cu₂O, whose band edge has d states.", "Born charges in e, as means over directions: Ge +10.80, Te −10.80.", "The static permittivity is too unsure to count as a result. A vibration at Γ is imaginary, at 119i cm⁻¹, so in r²SCAN+D3 the crystal would distort, unless zero-point motion or heat holds it. The ions' response holds only at a minimum. Moving the atoms along the vibration at 119i cm⁻¹ would lower the space group to I4mm, R3m or Imm2, or further, depending on how its components are combined. From the electrons and the real vibrations alone, the static permittivity would be 103.", "Optical vibrations at Γ, without the longitudinal shift, in cm⁻¹: 119i* (×3). Those marked * are infrared-active. With the field that a long polar wave brings, the highest frequency in any direction is 94 cm⁻¹."], "on_the_method": {"caveats": ["This tool's values are printed only as calculated, and are too unsure to count as results.", "In r²SCAN+D3, whose gaps are usually too narrow, the least direct gap is only 0.11 eV, so the index and the figures that follow from it may be too large.", "The static permittivity is too unsure to count as a result. A vibration at Γ is imaginary, at 119i cm⁻¹, so in r²SCAN+D3 the crystal would distort, unless zero-point motion or heat holds it."]}}, "run_times": {"this_calculation": ["Our DFT code, r²SCAN+D3 DFPT Γ-point phonons, permittivity and Born charges with their ground state (2 atoms, 9×9×9 k-mesh, 18×18×18 non-uniform k-mesh for the field's response in a reduced basis): 2.5 min on 4 vCPUs (Intel Xeon)."]}}